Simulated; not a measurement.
{"formula": "Ce3NiPt2Pb2Sn", "space_group": "Amm2", "property": "electric field gradients and quadrupole couplings", "method": {"name": "r²SCAN", "program": "our DFT code", "known_error": "These runs use our DFT code's usual PAW data, as the ground state did."}, "notes": ["The gradients are for atoms at rest. Vzz is the tensor's principal value of largest size. A coupling is the size of eQVzz/h, for the isotope's tabulated quadrupole moment Q (Stone, IAEA, INDC(NDS)-0833, 2021). A site's number counts its element's sites in the structure's order.", "Spin–orbit coupling is left out, which can move the gradients at and beside Ce, Pt, Pb and Sn. In our tests it moved some heavy elements' by next to nothing, and Bi's in Bi₂Se₃ by over half.", "We haven't compared a gradient at Pt and Pb with measurement, so the known error doesn't cover it.", "The gradients are those of the magnetic state, whose order, uneven filling of the orbitals or slight distortion can give a site a gradient or an asymmetry that the structure's symmetry forbids. Where it makes a site's atoms differ, the largest is given. An NQR line leaves out the hyperfine field of that order, which would split it.", "The remaining notes are on the crystal's structure and ground state.", "r²SCAN leaves the 4f electron of trivalent Ce at the Fermi level, which can make an insulator a metal. A partly filled 4f shell has several states in r²SCAN, and a calculation can end in one that is up to 0.1 eV per atom above the lowest.", "r²SCAN can give a metal moments that are too large, or that the real one lacks, and can choose the wrong order."], "caution": "Some of these results are doubtful; see the notes after them.", "structure": {"cell": {"a": 4.064, "b": 13.418, "c": 7.704}, "sites": [["Ce", "2a", 0, 0, 0], ["Ce", "4d", 0, 0.2048, 0.3781], ["Ni", "2a", 0, 0, 0.5669], ["Pt", "4e", 0.5, 0.1629, 0.0936], ["Pb", "4e", 0.5, 0.1219, 0.7061], ["Sn", "2b", 0.5, 0, 0.3416]], "relaxed_in": "r²SCAN", "starting_structure": "a calculated one from the Open Quantum Materials Database"}, "values": {"sites": {"Ce1": {"Vzz_1e21_V_per_m2": null}, "Ce2": {"Vzz_1e21_V_per_m2": null}, "Ni": {"Vzz_1e21_V_per_m2": 1.75, "asymmetry": 0.18, "isotope": "61Ni", "quadrupole_coupling_size_MHz": 6.85, "highest_NQR_line_MHz": 3.44}, "Pt": {"Vzz_1e21_V_per_m2": 36.1, "asymmetry": 0.34, "Vzz_axis": "along a"}, "Pb": {"Vzz_1e21_V_per_m2": 21.0, "asymmetry": 0.54}, "Sn": {"Vzz_1e21_V_per_m2": -8.81, "asymmetry": 0.75}}}, "ground_state": {"method": "r²SCAN", "program": "our DFT code", "energy_above_hull_meV_per_atom": 0, "magnetic_order": "ferromagnetic", "kind_of_order_is_decided_in_this_method": false}, "notes_on_the_results": {"notes": ["In 10²¹ V/m², Vzz comes out as +5.33 (asymmetry 0.42) at Ce1 and +4.26 (asymmetry 0.16) at Ce2. That isn't given as a value, since the f shell may be partly filled, and this calculation can't be relied on for which of its orbitals are filled.", "The gradient at Pt is what is left of large parts that cancel.", "The gradient at Ni is less sure than the known error says. In our repeats of gradients over 0.3 × 10²¹ V/m² that passed our other checks, our DFT code's and VASP's sizes differed by over a quarter at 17 of 48 sites of Ni, against 4% of the sites of most other elements.", "At Ni, Pb and Sn, a coarser mesh of k-points may change the gradient by up to a quarter, or by 0.04 × 10²¹ V/m² where it is small."]}, "run_times": {"this_property": ["Our DFT code, r²SCAN single point with electric field gradients (9 atoms, 1,920 k-points, spin-polarised): 8.7 min on 16 vCPUs (Intel Xeon).", "Our DFT code, r²SCAN single point with electric field gradients on a coarser k-mesh as a check (9 atoms, 960 k-points, spin-polarised): 3.9 min on 16 vCPUs (Intel Xeon).", "Together these used 3.4 vCPU-hours."]}}